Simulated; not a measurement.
{"formula": "Cr2O5", "space_group": "Pmmn", "property": "refractive index and optical absorption", "method": {"name": "r²SCAN+U+rVV10 by independent particles, moved to HSE06's gap, without excitons, local fields, phonons or spin–orbit coupling", "program": "dft", "known_error": "We have no test on magnets, and in our tests on 54 other crystals with direct gaps over 1.2 eV, it missed the refractive index measured below the gap by 3% on average."}, "notes": ["In a magnet one shift for all transitions is crude, and those within an ion's own shell, which colour many such crystals, are missing. Local fields would lower the index and the absorption most for light polarised perpendicular to its layers. In our tests on four layered semiconductors, that index less the one within the layers was 0.2 to 0.6 too high, so a large birefringence may be half the real one, and a small one many times too small or of the wrong sign.", "The onsets share the error of HSE06's gap. In our tests on 44 magnetic insulators of 3d metals, HSE06 missed the measured gap, mostly an edge of absorption, by 0.7 eV on average, and was usually too wide.", "Coordinates of k are in the reciprocal axes of the conventional cell.", "The remaining notes are on the crystal's structure and ground state.", "In our tests on oxides, the gap in r²SCAN with a U missed measured ones by 0.5 eV on average, and was about as often too wide as too narrow.", "r²SCAN+U+rVV10 can choose the wrong magnetic order, or give one to a crystal that really has none."], "caution": "The crystal's structure or ground state is in some doubt; see the notes after the results.", "structure": {"origin_choice": 2, "cell": {"a": 3.588, "b": 10.803, "c": 4.56}, "sites": [["Cr", "4e", 0.25, 0.0971, 0.1209], ["O", "2a", 0.25, 0.25, 0.9892], ["O", "4e", 0.25, 0.1013, 0.4597], ["O", "4e", 0.25, 0.5693, 0.9887]], "relaxed_in": "r²SCAN+U+rVV10 (U = 1 eV on Cr)", "starting_structure": "a calculated one from the Alexandria database"}, "values": {"refractive_index_at_long_wavelengths": 2.27, "electronic_permittivity": 5.13, "refractive_index_at_589_nm": 2.4, "refractive_index_at_589_nm_by_polarisation": {"along a": 2.36, "along b": 2.45, "along c": 2.39}, "birefringence_at_long_wavelengths": 0.117, "birefringence_at_589_nm": 0.093, "abbe_number": 11, "onset_of_direct_absorption_at_1_per_μm_eV": 3.13, "onset_above_band_gap_eV": 0.14, "onset_of_direct_absorption_at_10_per_μm_eV": 3.21, "direct_absorption_at_589_nm_per_μm": 0, "efficiency_of_an_ideal_solar_cell_0.5_μm_thick_by_direct_absorption_percent": 3.1}, "ground_state": {"method": "r²SCAN+U+rVV10", "program": "dft", "energy_above_hull_meV_per_atom": 111, "magnetic_order": "antiferromagnetic"}, "notes_on_the_results": {"notes": ["Every transition is moved up by 1.53 eV, which makes the least direct gap 3.13 eV, as in HSE06. The band gap in HSE06 is 2.99 eV, and without phonons nothing is absorbed between the two.", "The transition across r²SCAN+U+rVV10's least direct gap, at a point near k = (0.33, 0, 0), is weak: its Kane energy 2|p|²/m is 0.10 eV, as a mean over polarisations (0.30 along a, 0.00 along b and 0.00 along c). The first transition at that point whose mean Kane energy is 1 eV or more lies 2.83 eV higher. But absorption is strong just above that gap, so the transition across the least direct gap doesn't describe the edge.", "The polarisations' onsets lie close together: their spread, from where one reaches 1 per μm to where all do, is 0.04 eV.", "Up to 10 eV, the mean ε₂, smoothed by 0.1 eV, has 5 peaks, of which the lowest in energy and the most prominent are 3.1 at 3.3 eV, 6.1 at 4.4 eV, 6.7 at 6.1 eV and 6.8 at 8.2 eV.", "Sunlight (AM1.5G) offers 1.9 mA/cm² above the band gap of 2.99 eV, of which a film 500 nm thick on a mirror, with no reflection at its front, absorbs 1.2 by direct transitions. With only the radiative loss of a perfect absorber with that gap, a film's efficiency would be 3.1%.", "The remaining notes are on the crystal's structure and ground state.", "Only estimates put some other structures of this formula higher, so one may still be lower. They rest on stored DFT results in the DFT code's r²SCAN+U, shifted by a fit to the scale of the DFT code's r²SCAN+U+rVV10. Only the shift depends on structures that a learned potential relaxed."]}, "run_times": {"this_property": ["HSE06 single point with band energies (14 atoms, 36 k-points, bands at 7 k-points, spin-polarised): 30 s on 16 vCPUs (AMD EPYC).", "r²SCAN+U+rVV10 single point with independent-particle optics (14 atoms, 216 k-points, 108-point k-mesh for the optics, 118 bands, k·p interpolation between the k-points, spin-polarised): 35 s on 16 vCPUs (AMD EPYC).", "r²SCAN+U+rVV10 single point with independent-particle optics (14 atoms, 216 k-points, 1 k-point for the optics, 40 empty bands, spin-polarised): 29 s on 16 vCPUs (AMD EPYC).", "Together these used 25 vCPU-minutes."]}}